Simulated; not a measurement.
{"formula": "AgAu6Zn4", "space_group": "I-42m", "property": "optical response and colour of a metal", "method": {"name": "r²SCAN", "program": "dft", "known_error": "In our tests on 21 metals, its reflectance near 633 nm missed the measured one by 4 percentage points in the median, but by 19 to 28 in copper, TiN and AuAl₂, and in an earlier test by 38 in VN."}, "notes": ["The spectrum is that of independent particles, without local fields or spin–orbit coupling. The free electrons' damping isn't calculated, but taken as 0.1 eV. The transitions between bands are smeared by 0.1 eV, and their lifetimes, which would smooth peaks and dips, are left out.", "A reflectance is a flat surface's at normal incidence, and the colour is that of its mirror reflection in daylight. They and ε are means over polarisations. The film is free-standing and has that mean ε, and the sunlight is AM1.5G. The sphere is far smaller than the wavelength, and a value for a range is a mean over photon energy.", "r²SCAN puts the filled d bands of Au too high, so any transitions from them begin too low, in a true metal by some tenths of an eV.", "The lowest plasmon is taken as the first energy at which ε₁ rises through zero with an ε₂ under 2, or under 5 if that zero is sharp."], "structure": {"cell": {"a": 5.344, "c": 13.415}, "sites": [["Ag", "2a", 0, 0, 0], ["Au", "4c", 0, 0.5, 0], ["Au", "8i", 0.2313, 0.2313, 0.1747], ["Zn", "8i", 0.2147, 0.2147, 0.3647]], "relaxed_in": "r²SCAN", "starting_structure": "a calculated one from the Alexandria database"}, "values": {"unscreened_plasma_energy_of_free_electrons_eV": 5.45, "polarisation_of_plasmon_and_onset": "none, as they are those of the mean ε", "lowest_plasmon_eV": null, "interband_onset_eV": null, "reflectance_percent": {"450 nm": 78, "550 nm": 82, "633 nm": 82, "650 nm": 82}, "permittivity_at_633_nm": {"ε1": -25, "ε2": 15}, "interband_ε2": {"0.5 eV": 174, "0.75 eV": 138, "1 eV": 70, "1.25 eV": 39, "1.5 eV": 25, "2 eV": 14, "3 eV": 4.8, "5 eV": 4.6}, "plasmonic_quality_−ε1/ε2_at_633_nm": 1.6, "colour_CIELAB": {"L*": 92, "a*": -1, "b*": 3, "C*": 3}, "sunlight_absorbed_by_an_opaque_piece_percent": 18, "daylight_through_a_10_nm_film_percent": 25, "width_of_hyperbolic_range_eV": 0.0, "absorption_of_a_small_sphere_in_water_um2_per_um3": {"400 to 700 nm": 14, "700 to 1350 nm": 1.9}, "mean_interband_ε2_from_800_to_2500_nm": 85}, "ground_state": {"method": "r²SCAN", "program": "dft", "energy_above_hull_meV_per_atom": 93, "magnetic_order": "none"}, "notes_on_the_results": {"notes": ["The free electrons' plasma energy is 5.45 eV (5.5 across c and 5.4 along c). The mean ε₁ first rises through zero at 8.54 eV, but with an ε₂ of 2.3 that is too damped to count as a plasmon. With such a loss a zero counts only if its width is under a fifth of its energy, and this one's width is 8.01 eV. The mean ε has no plasmon up to 21 eV.", "Up to 8 eV, the mean ε₂ of the transitions between bands has a local peak of 179 at 0.6 eV. It is already over 1 at 0.3 eV, the lowest energy that is looked at, so no onset is given.", "The absorption of a small sphere of it in water has no strong, clear peak between 0.5 and 5 eV, but rises to 89 μm² per μm³ by 5 eV. The sphere's plasmon needs ε₁ near −3.5 and a small ε₂."]}, "run_times": {"this_property": ["r²SCAN single point with independent-particle optics (11 atoms, 392 k-points, 196-point k-mesh for the optics, 149 bands, k·p interpolation between the k-points): 71 s on 4 vCPUs (AMD EPYC)."]}}